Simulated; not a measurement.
{"formula": "PbTa2V2O11", "space_group": "R-3m", "property": "a calculation that gave no result", "of": {"calculation": "band gap's change with temperature"}, "method": {"name": "the non-adiabatic theory of Allen, Heine and Cardona, with r²SCAN's electrons and harmonic phonons from displaced atoms in a supercell", "program": "VASP 6.6.1, and our DFT code for the ground state and the response to a field"}, "notes": ["The remaining notes are on the crystal's structure and ground state.", "In our tests on thirteen oxides of pentavalent V, the gap in r²SCAN was from 13% narrower than the measured one to 30% wider, and more often wider.", "With spin–orbit coupling a gap in r²SCAN is usually too narrow, so it needn't be nearer the real one than the gap without."], "structure": {"cell": {"a": 5.558, "c": 27.06}, "sites": [["Pb", "3a", 0, 0, 0], ["Ta", "6c", 0, 0, 0.1292], ["V", "6c", 0, 0, 0.3933], ["O", "6c", 0, 0, 0.3331], ["O", "9d", 0.5, 0, 0.5], ["O", "18h", 0.1609, 0.8391, 0.0793]], "relaxed_in": "r²SCAN", "starting_structure": "a calculated one from the Open Quantum Materials Database"}, "ground_state": {"method": "r²SCAN", "program": "our DFT code", "energy_above_hull_meV_per_atom": 12, "magnetic_order": "none"}, "notes_on_the_results": {"notes": ["In VASP's runs for the vibrations, its electrons didn't reach self-consistency within our tolerance and number of steps."]}, "run_times": {"this_calculation": ["Our DFT code, r²SCAN single point (16 atoms, 32 k-points): 9 s on 4 vCPUs (Intel Xeon).", "Our DFT code, r²SCAN DFPT permittivity and Born charges with their ground state (16 atoms, 32 k-points, further k-points of its own for the field's response): 15 s on 16 vCPUs (AMD EPYC).", "The learned potential PET-OMAD, relaxation, and quasi-harmonic phonons in supercells (16-atom unit cell): 1.8 min on 4 vCPUs (AMD EPYC).", "The learned potential PET-MAD, relaxation, and quasi-harmonic phonons in supercells (16-atom unit cell): 2.7 min on 4 vCPUs (AMD EPYC)."]}}